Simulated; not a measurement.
{"formula": "CsHIF", "space_group": "Cm", "property": "refractive index and optical absorption", "method": {"name": "r²SCAN+rVV10 by independent particles, moved to HSE06's gap, without excitons, local fields, phonons or spin–orbit coupling", "program": "dft", "known_error": "In our tests on 54 crystals with direct gaps over 1.2 eV, it missed the refractive index measured below the gap by 3% on average, while Abbe numbers were about a quarter too high, and absorption near the edge was often only half the measured."}, "notes": ["If p, d or f levels of I form a band edge, spin–orbit coupling mixes them, which can shrink the spread between polarisations.", "The onsets rest on HSE06's gap, which is too narrow in such halides, and leave out excitons, which lower a real edge and so take back part of that error. In our tests on five, that gap lay from 1.5 eV under the measured edge of absorption to 0.3 above it.", "The remaining notes are on the crystal's structure and ground state.", "The gap of a halide in r²SCAN+rVV10 is typically 25 to 35% too narrow, by our tests.", "With spin–orbit coupling a gap in r²SCAN+rVV10 is usually too narrow, so it needn't be nearer the real one than the gap without."], "caution": "Some of these results are doubtful; see the notes after them.", "values": {"refractive_index_at_long_wavelengths": 1.68, "electronic_permittivity": 2.84, "refractive_index_at_589_nm": 1.71, "refractive_index_at_589_nm_by_polarisation": {"at 41° from c": 1.68, "along b": 1.69, "at 41° from a": 1.77}, "birefringence_at_long_wavelengths": 0.086, "birefringence_at_589_nm": 0.092, "abbe_number": 32, "onset_of_direct_absorption_at_1_per_μm_eV": 5.4, "onset_above_band_gap_eV": 0.12, "onset_of_direct_absorption_at_10_per_μm_eV": 6.12, "direct_absorption_at_589_nm_per_μm": 0, "efficiency_of_an_ideal_solar_cell_0.5_μm_thick_by_direct_absorption_percent": 0.0}, "structure": {"cell": {"a": 8.419, "b": 5.62, "c": 5.076, "beta": 90.26}, "sites": [["Cs", "2a", 0, 0, 0], ["H", "2a", 0.4226, 0, 0.2653], ["I", "2a", 0.6445, 0, 0.5206], ["F", "2a", 0.3477, 0, 0.1202]], "relaxed_in": "r²SCAN+rVV10", "starting_structure": "a calculated one from the Alexandria database"}, "ground_state": {"method": "r²SCAN+rVV10", "program": "dft", "energy_above_hull_meV_per_atom": 5, "magnetic_order": "none"}, "notes_on_the_results": {"notes": ["Every transition is moved up by 0.54 eV, which makes the least direct gap 5.28 eV, as in HSE06. That is also its band gap.", "The transition across r²SCAN+rVV10's least direct gap, at Γ, is allowed: its Kane energy 2|p|²/m is 1.66 eV, as a mean over polarisations. Another strong transition lies only 0.12 eV higher, and isn't counted.", "Some polarisation reaches 1 per μm at 5.31 eV, and at 5.65 eV all of them do, a spread of 0.34 eV. The first polarisation lies at 40° from a and the last at 25° from c, 74° apart.", "Up to 12 eV, the mean ε₂, smoothed by 0.1 eV, has peaks of 5.2 at 7.4 eV, 4.7 at 8.1 eV and 1.8 at 11.1 eV.", "Spin–orbit coupling, which is left out, narrows the least direct gap by 0.28 eV, and may move the onsets by as much."]}, "run_times": {"this_property": ["HSE06 single point with band energies (4 atoms, 48 k-points, bands at 3 k-points): 10 s on 16 vCPUs (Intel Xeon).", "r²SCAN+rVV10 single point with independent-particle optics (4 atoms, 144 k-points, 72-point k-mesh for the optics, 39 bands, k·p interpolation between the k-points): 25 s on 4 vCPUs (Intel Xeon).", "r²SCAN+rVV10 single point with independent-particle optics (4 atoms, 144 k-points, 1 k-point for the optics, 13 empty bands): 20 s on 4 vCPUs (Intel Xeon).", "Together these used 5.7 vCPU-minutes."]}}